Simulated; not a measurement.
{"formula": "Ti4SnSe8", "space_group": "R-3m", "property": "magnetic ground state among collinear orders", "method": {"name": "r²SCAN", "program": "dft", "known_error": "On metals with no moment on V to Ni or in an f shell in our tests, it told rightly whether a magnet has a net moment or is an antiferromagnet in 4 of 7, gave moments to 7 of 18 that have no magnetic order, and made weak magnets' moments several times too large. Its competing phases and elements may have used any of our builds. Put on one zero, their energies agreed within 0.13 meV per atom in nine of ten, but about one magnetic run in fifty ended in another state."}, "notes": ["The moments are spins alone, and a site's is that within a sphere whose radius is about 0.4 of its atom's shortest bond.", "A label such as Ti1 counts that element's sites, in the structure's order.", "The values with spin–orbit coupling rest on a further run, with no atom moved and the spins started along c. All the others leave it out.", "The polarisation is averaged over about 0.1 eV.", "Without a U, r²SCAN can turn an insulating sulfide or selenide with moments into a metal, as r²SCAN did GaV₄S₈ in our tests, though most such metals had no gap in HSE06 either.", "r²SCAN can give a metal moments that are too large, or that the real one lacks, and can choose the wrong order."], "caution": "Some of these results are doubtful; see the notes after them.", "structure": {"cell": {"a": 7.232, "c": 21.107}, "sites": [["Ti", "3a", 0, 0, 0], ["Ti", "9e", 0.5, 0, 0], ["Sn", "3b", 0, 0, 0.5], ["Se", "6c", 0, 0, 0.2625], ["Se", "18h", 0.1655, 0.8345, 0.0724]], "relaxed_in": "r²SCAN", "starting_structure": "a calculated one from the Alexandria database"}, "values": {"magnetic_order": "ferromagnetic", "kind_of_order_is_decided_in_this_method": false, "net_moment_μB_per_formula_unit": 1.97, "magnetisation_T": 0.072, "site_moments_μB": {"Ti1": 0.57, "Ti2": 0.39, "Se1": -0.04}, "spin_polarisation_at_fermi_level_percent": 85, "with_spin_orbit": {"sizes_of_spin_moments_μB": {"Ti": {"from": 0.41, "to": 0.56}}, "net_spin_moment_μB_per_formula_unit": 1.98}, "without_it_on_the_same_k_points": {"sizes_of_spin_moments_μB": {"Ti": {"from": 0.41, "to": 0.56}}, "net_spin_moment_μB_per_formula_unit": 1.98}, "list_of_orders": [{"order": "parallel spins", "energy_meV_per_magnetic_atom": 0}, {"order": "spins opposed in none of the Ti1–Ti2 pairs at 6.26 Å and all at 7.34 Å", "energy_meV_per_magnetic_atom": 3.2}, {"order": "spins opposed in all of the Ti1–Ti2 pairs at 6.26 Å and all at 7.34 Å (0.4 μB on only half of the Ti)", "energy_meV_per_magnetic_atom": 12.9}, {"order": "spins opposed in all of the Ti1–Ti2 pairs at 6.26 Å and none at 7.34 Å (0.2 to 0.5 μB on only half of the Ti)", "energy_meV_per_magnetic_atom": 13.6}]}, "ground_state": {"method": "r²SCAN", "program": "dft", "energy_above_hull_meV_per_atom": 29}, "notes_on_the_results": {"notes": ["By their coarse meshes of k-points, the list's energies can be several meV off.", "The magnetic order is undecided, since the lowest states are too close to rank with confidence. One of them has opposed spins and no net moment, and the values are for another.", "This is the lowest state found from nine collinear starts. The list's distances and energies, per Ti, are from rougher runs with fewer k-points, on the structure relaxed from parallel spins. With the full k-points, and relaxed only where that promised a gain, the best other state lies 3.1 meV per Ti higher. The list leaves out the state without moments, which lies at +17.3.", "The minority spin has a gap of 0.28 eV, with the Fermi level within 0.05 eV of its upper edge."]}}